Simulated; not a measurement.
{"formula": "LaMgN3", "space_group": "P-1", "property": "plasma frequency and Fermi velocity", "method": {"name": "r²SCAN", "program": "The DFT code and BoltzTraP2 26.3.1", "known_error": "In our tests on 28 metals, its plasma frequencies missed the measured ones by 13% in the median and were mostly too high, most of all in the magnets Fe and FeSn, at 1.7 and 2.6 times the measured."}, "notes": ["BoltzTraP2 interpolated the bands from 2186 irreducible k-points. The sums over the Fermi surface are at 300 K, without spin–orbit coupling. The plasma frequency is Drude's, unscreened. All electrons are taken to have one mean free path λ, which isn't calculated. Correlations that make electrons heavier are left out."], "caution": "Some of these results are doubtful; see the notes after them.", "values": {"plasma_frequency_eV": 2.56, "rms_fermi_velocity_1e5_m_per_s": 4.27, "resistivity_times_mean_free_path_1e-16_ohm_m2": 34.2, "lowest_plasma_frequency_eV": 0.66, "highest_plasma_frequency_eV": 4.29, "resistivity_times_mean_free_path_along_best_axis_1e-16_ohm_m2": 12.6, "resistivity_times_mean_free_path_along_worst_axis_1e-16_ohm_m2": 350}, "structure": {"cell": {"a": 3.646, "b": 5.653, "c": 6.787, "alpha": 80.2, "beta": 81.98, "gamma": 89.41}, "sites": [["La", "2i", 0.1725, 0.0414, 0.2329], ["Mg", "2i", 0.292, 0.4468, 0.8397], ["N", "2i", 0.2368, 0.727, 0.0287], ["N", "2i", 0.3575, 0.2252, 0.568], ["N", "2i", 0.3785, 0.7448, 0.568]], "relaxed_in": "r²SCAN", "starting_structure": "a calculated one from the Alexandria database"}, "ground_state": {"method": "r²SCAN", "program": "dft", "energy_above_hull_meV_per_atom": 107, "magnetic_order": "none"}, "notes_on_the_results": {"notes": ["The plasma frequency is 4.29 eV along a, 0.92 at 17° from [011] and 0.66 at 20° from the normal to the ac plane, with a root mean square of 2.56. On their own k-mesh, these sums have 0.19 states per eV and atom at the Fermi level.", "The resistivity times λ is 12.6 × 10⁻¹⁶ Ω m² along a, 181 at 13° from [011] and 350 at 23° from [01−1], with a harmonic mean of 34.2.", "Its free electrons move almost only along one direction. Such a metal often opens a gap by a Peierls distortion, which needs a larger cell or less symmetry than the relaxation allows."]}, "run_times": {"this_property": ["r²SCAN single point with band energies, 5 runs (10 atoms, 330 k-points): from 8 s (bands at 266 k-points) to 27 s (bands at 2,186 k-points) on 16 vCPUs (AMD EPYC), summing to 77 s.", "BoltzTraP2, band interpolation and Boltzmann transport, 3 runs (10 atoms, 4 bands): from 2 s (266 irreducible k-points) to 17 s (2,186 irreducible k-points) on 4 vCPUs (Intel Xeon), summing to 23 s.", "Together these used 22 vCPU-minutes."]}}